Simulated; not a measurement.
{"property": "hyperfine couplings of a paramagnetic defect, as ESR and ENDOR would see them", "host": "crystalline InGaZnO₄, with Ga and Zn ordered in rows", "formula": "InGaZnO4", "defect": "Al on a site of Zn next to N on a site of O", "symbol": "Al_Zn–N_O", "charge": 1, "spin_S": "1/2", "lies_on": "site 3 of O's 4 kinds (2 Ga and 2 Zn at a mean 2.03 Å in the crystal)", "method": "Every coupling is calculated by DFT, and not measured, in the plane-wave PAW program VASP 6.6.1 (a patched build), with the tensors as in Szász, Hornos, Marsman and Gali (Phys. Rev. B 88, 075202). Each is under its method's name: the screened hybrid HSE06; DD-PBE0, an unscreened hybrid with a share of 1/ε∞ = 0.247 of exact exchange (with ε∞ from r²SCAN in our DFT code); the meta-GGA r²SCAN; or the GGA PBEsol. With less exact exchange a trapped carrier tends to spread further. The cell has 168 sites, on r²SCAN's lattice from our DFT code, with the Γ point alone, a cutoff of 405 eV and the PAW files Al_GW, Ga_d_GW, In_d, N, O and Zn_GW. The starting structure and the spin came from an earlier search over sites, shapes and spins, in r²SCAN and HSE06 in our DFT code. HSE06 relaxed it at that spin, aiming at forces under 0.05 eV/Å. Each method was then made self-consistent at that one structure and spin, from HSE06's orbitals. The contact term includes VASP's perturbative term for the core's polarisation at N and O, which VASP finds with a GGA's potential in every method. It leaves out the frozen core's polarisation at Al, Ga, In and Zn. The calculation is scalar-relativistic, with no spin–orbit coupling, and so has no g shift and no orbital term. It has no vibrations either. Nuclear spins, moments and abundances are from EasySpin's table, after Stone (IAEA INDC(NDS)-0658 and 0650). For Zn the quadrupole moment is from Stone's later table (INDC(NDS)-0833).", "lab_check": "For nuclei other than transition-metal guests' own, the method passed its check against 73 measured couplings of 45 centres: HSE06's median error in a coupling's size was 7%, with 65 within 30%. DD-PBE0's was 7%, r²SCAN's 10% and PBEsol's 19%. HSE06's median error in 16 measured quadrupole couplings' sizes was 8%, and 58 of 71 centres had the point group of their source's model. Signs weren't checked, and many of the measured values were read from abstracts or from others' tables. Another 8 measured centres have no finished calculation.", "known_error": "In tests in HSE06 on a few centres, the largest coupling of the atom with the most spin changed by up to 7% in a cell twice as large (5 centres, in SiC, AlN, Si₃N₄ and HfO₂), by up to 3% with a higher cutoff and finer grids (9 centres), and by under 1% when relaxed further (10). In the first two of those tests, weaker couplings changed by up to 11% and 6%. All of those were at the Γ point. For five more centres in smaller cells of InGaZnO₄, In₂O₃ and ZnO, three of them at a mean-value point, the higher cutoff and finer grids changed none by over 4%. In narrower gaps the spin reaches further, and the errors are larger: for Se⁺ in Si, in PBEsol, 512 sites on a mesh changed the nearest Si's coupling by about 20%, and a weaker one by over a factor of two. Each PAW file was tested on a few small radicals or free ions, against all-electron X2C in PySCF in the same functional, with the coupling's operator by our own code. Each isotope below has VASP's error in a for the worst test with s-like spin, and for the worst with pure p or d spin, whose a comes from polarisation alone, where there was such a test. Those errors are percentages of the all-electron HSE06 value, and a positive one lies on the side away from zero. With p or d spin, much of r²SCAN's and PBEsol's difference from HSE06 in a is this error in the core's treatment, so b and the atoms' spins compare the functionals more fairly. The field gradients weren't tested in that way. Quadrupole couplings of B, Zn, Ga, Ge and In may be somewhat off. Searching 61 defects again, with three times the random moves, found a lower state at 7 of their 183 stable charges (4%).", "definitions": "Couplings are for H = S·A·I, with the state's whole spin S, and include the sign of the isotope's magnetic moment. The isotropic part a is the contact term. The axial part b is half of the dipolar principal value of largest size, so an axial tensor has a + 2b along its axis and a − b across it. At g = 2, 28.0 MHz splits a line by 1 mT. Vzz is the electric field gradient's principal value of largest size, and η is |Vxx − Vyy|/|Vzz|. In the methods other than HSE06, b and Vzz are from the principal values whose axes lie nearest to HSE06's. An atom's spin is the net spin, in electrons, of all the space that is nearer to it than to any other atom, so a vacancy's is shared among its neighbours. The parts by angular momentum are those within its PAW sphere, which misses much of a diffuse orbital and can take in some of a neighbour's. Places are in Å from the defect's middle. They and the axes are in the Cartesian frame of the primitive cell below. A small v is a vacancy.", "notes": ["The quadrupole coupling of Al may be somewhat too small, through its PAW file."], "structure_in_HSE06": {"in_words": "One Al lies on a 5-fold site of Zn, with 4 O at 1.79 to 2.22 Å and 1 N at 1.91 Å. One N lies on a 4-fold site of O, with 1 Al at 1.91 Å, 2 Ga at 1.96 to 1.97 Å and 1 Zn at 2.55 Å. Those two atoms are 1.91 Å apart.", "atoms_as_element_x_y_z_spin": ["Al 0.82 0.48 -0.09 0.00", "N -0.82 -0.48 0.09 0.84", "O 0.84 2.25 0.15 0.00", "O 2.36 -0.39 0.16 0.00", "O 0.73 0.42 -1.93 0.03", "Ga -0.90 -2.43 -0.03 -0.01", "Ga -2.56 0.44 -0.03 -0.01", "O 0.83 0.48 2.13 0.02", "Zn -0.88 -0.50 2.64 0.01", "O -0.93 -2.39 2.14 0.03", "O -2.54 0.39 2.13 0.03", "O -2.55 0.42 -1.97 0.02", "O -0.91 -2.43 -1.98 0.02"]}, "spin_on_all_atoms_by_element": {"HSE06": {"Al": -0.01, "Ga": -0.01, "In": 0.0, "N": 0.84, "O": 0.16, "Zn": 0.02}, "DD-PBE0": {"Al": -0.01, "Ga": -0.01, "In": 0.0, "N": 0.84, "O": 0.16, "Zn": 0.02}, "r²SCAN": {"Al": -0.01, "Ga": -0.02, "In": 0.0, "N": 0.82, "O": 0.19, "Zn": 0.02}, "PBEsol": {"Al": 0.0, "Ga": -0.01, "In": 0.0, "N": 0.73, "O": 0.25, "Zn": 0.03}}, "isotopes": {"¹⁴N": {"I": "1", "γ/2π_MHz/T": 3.078, "Q_barn": 0.02044, "natural_abundance_percent": 99.632, "tests_on_radicals": {"with s-like spin": {"all_electron_a_in_HSE06_MHz": 127, "VASP's_error_percent": {"HSE06": 2, "r²SCAN": 13, "PBEsol": 5}}, "with pure p spin": {"all_electron_a_in_HSE06_MHz": 26.2, "VASP's_error_percent": {"HSE06": 6, "r²SCAN": 67, "PBEsol": 22}}, "VASP's_error_in_b_in_HSE06_percent": 3}}, "²⁷Al": {"I": "5/2", "γ/2π_MHz/T": 11.103, "Q_barn": 0.1466, "natural_abundance_percent": 100.0, "tests_on_radicals": {"with s-like spin": {"all_electron_a_in_HSE06_MHz": 640, "VASP's_error_percent": {"HSE06": -1, "r²SCAN": -5, "PBEsol": 0}}, "with pure p spin": {"all_electron_a_in_HSE06_MHz": -118, "VASP's_error_percent": {"HSE06": 4, "r²SCAN": 11, "PBEsol": -4}}, "VASP's_error_in_b_in_HSE06_percent": 0}}, "⁶⁹Ga": {"I": "3/2", "γ/2π_MHz/T": 10.248, "Q_barn": 0.171, "natural_abundance_percent": 60.108, "tests_on_radicals": {"with s-like spin": {"all_electron_a_in_HSE06_MHz": 1783, "VASP's_error_percent": {"HSE06": -1, "r²SCAN": -3, "PBEsol": 0}}, "with pure p spin": {"all_electron_a_in_HSE06_MHz": -310, "VASP's_error_percent": {"HSE06": 22, "r²SCAN": 31, "PBEsol": 5}}, "VASP's_error_in_b_in_HSE06_percent": -2}}, "¹⁷O": {"I": "5/2", "γ/2π_MHz/T": -5.774, "Q_barn": -0.0256, "natural_abundance_percent": 0.038, "tests_on_radicals": {"with s-like spin": {"all_electron_a_in_HSE06_MHz": -275, "VASP's_error_percent": {"HSE06": 3, "r²SCAN": 15, "PBEsol": 6}}, "with pure p spin": {"all_electron_a_in_HSE06_MHz": -58.8, "VASP's_error_percent": {"HSE06": 5, "r²SCAN": 69, "PBEsol": 19}}, "VASP's_error_in_b_in_HSE06_percent": 2}}, "¹¹⁵In": {"I": "9/2", "γ/2π_MHz/T": 9.386, "Q_barn": 0.77, "natural_abundance_percent": 95.71, "tests_on_radicals": {"with s-like spin": {"all_electron_a_in_HSE06_MHz": 3007, "VASP's_error_percent": {"HSE06": -3, "r²SCAN": 0, "PBEsol": 1}}, "with pure p spin": {"all_electron_a_in_HSE06_MHz": -489, "VASP's_error_percent": {"HSE06": -3, "r²SCAN": 2, "PBEsol": -2}}, "VASP's_error_in_b_in_HSE06_percent": 0}}, "⁶⁷Zn": {"I": "5/2", "γ/2π_MHz/T": 2.669, "Q_barn": 0.122, "natural_abundance_percent": 4.1, "tests_on_radicals": {"with s-like spin": {"all_electron_a_in_HSE06_MHz": 577, "VASP's_error_percent": {"HSE06": -2, "r²SCAN": -1, "PBEsol": 0}}, "VASP's_error_in_b_in_HSE06_percent": 3}}}, "about_the_shells": "No symmetry was imposed on the runs. The approximate point group has those of the crystal's operations that keep the nearby atoms within 0.07 Å (0.2 Å in a flexible network, if its bonds match), and the main spins and their couplings within 15%, in HSE06 or on a mesh if one was run. Spins and tensors are averaged over it, since the supercell and its k-point often have less symmetry than the defect. Where they split like nuclei by more than that, the group found is too low. A shell is the nuclei of one element that lie about as far from the defect's middle and whose principal values match within about 5% of the largest, by symmetry or by chance. Its values are their mean, and its place, neighbours and axis are those of one of them. Only the defect's own atoms, those with the most spin and the most strongly coupled are given, and none that lies nearly as close to the defect's image in the next cell. The values are for one frozen structure, whose spin can be gathered on fewer atoms than ESR finds. A real centre that hops or tunnels between like distortions shows their average, and one on another of the host's sites may differ.", "approximate_point_group": "Cs", "shells": [{"nucleus": "¹⁴N", "count": 1, "role": "the defect's own and the one with the most spin in HSE06", "place_Å": "-0.82 -0.48 0.09", "neighbours": "1 Al at 1.91 Å and 2 Ga at 1.96 to 1.97 Å", "spin_on_each_atom": {"HSE06": 0.844, "DD-PBE0": 0.845, "r²SCAN": 0.818, "PBEsol": 0.732}, "spin_in_its_sphere_in_HSE06": {"s": 0.022, "p": 0.55}, "isotropic_a_MHz": {"HSE06": 30.8, "DD-PBE0": 30.4, "r²SCAN": 56.9, "PBEsol": 23.1}, "core's_part_of_a_in_HSE06_MHz": -40.1, "axial_b_MHz": {"HSE06": 39.4, "DD-PBE0": 39.4, "r²SCAN": 38.8, "PBEsol": 34.2}, "principal_values_in_HSE06_MHz": [110, -8.91, -8.32], "axis_of_b_in_HSE06": "-0.02 -0.01 1.00", "quadrupole_coupling_eQVzz/h_MHz": {"HSE06": 4.5, "DD-PBE0": 4.51, "r²SCAN": 4.25, "PBEsol": 3.67}, "η_in_HSE06": 0.27}, {"nucleus": "²⁷Al", "count": 1, "role": "the defect's own", "place_Å": "0.82 0.48 -0.09", "from_the_nearest_atom_with_the_most_spin_Å": 1.91, "neighbours": "4 O at 1.79 to 2.22 Å and 1 N at 1.91 Å", "spin_on_each_atom": {"HSE06": -0.005, "DD-PBE0": -0.005, "r²SCAN": -0.007, "PBEsol": -0.004}, "spin_in_its_sphere_in_HSE06": {"s": -0.004, "p": -0.005, "d": 0.001}, "isotropic_a_MHz": {"HSE06": -33.0, "DD-PBE0": -32.9, "r²SCAN": -34.1, "PBEsol": -28.8}, "axial_b_MHz": {"HSE06": 0.89, "DD-PBE0": 0.9, "r²SCAN": 0.68, "PBEsol": 0.85}, "principal_values_in_HSE06_MHz": [-33.9, -33.9, -31.2], "axis_of_b_in_HSE06": "0.83 0.48 0.27", "quadrupole_coupling_eQVzz/h_MHz": {"HSE06": 6.42, "DD-PBE0": 6.42, "r²SCAN": 6.23, "PBEsol": 6.05}, "η_in_HSE06": 0.24}, {"nucleus": "⁶⁹Ga", "count": 2, "place_Å": "-0.90 -2.43 -0.03", "from_the_nearest_atom_with_the_most_spin_Å": 1.96, "neighbours": "4 O at 1.87 to 2.17 Å and 1 N at 1.96 Å", "spin_on_each_atom": {"HSE06": -0.008, "DD-PBE0": -0.008, "r²SCAN": -0.01, "PBEsol": -0.006}, "spin_in_its_sphere_in_HSE06": {"s": -0.006, "p": -0.009, "d": 0.003}, "isotropic_a_MHz": {"HSE06": -110, "DD-PBE0": -109, "r²SCAN": -112, "PBEsol": -100}, "axial_b_MHz": {"HSE06": -1.52, "DD-PBE0": -1.52, "r²SCAN": -1.93, "PBEsol": -0.95}, "principal_values_in_HSE06_MHz": [-113, -109, -107], "axis_of_b_in_HSE06": "0.03 0.97 0.24", "quadrupole_coupling_eQVzz/h_MHz": {"HSE06": 12.8, "DD-PBE0": 12.8, "r²SCAN": 12.5, "PBEsol": 11.7}, "η_in_HSE06": 0.78}, {"nucleus": "¹⁷O", "count": 1, "place_Å": "0.83 0.48 2.13", "from_the_nearest_atom_with_the_most_spin_Å": 2.79, "neighbours": "2 Ga at 1.92 Å, 1 Zn at 2.03 Å and 1 Al at 2.22 Å", "spin_on_each_atom": {"HSE06": 0.024, "DD-PBE0": 0.024, "r²SCAN": 0.026, "PBEsol": 0.03}, "spin_in_its_sphere_in_HSE06": {"s": 0.002, "p": 0.021}, "isotropic_a_MHz": {"HSE06": -15.5, "DD-PBE0": -15.5, "r²SCAN": -16.3, "PBEsol": -14.6}, "core's_part_of_a_in_HSE06_MHz": 3.33, "axial_b_MHz": {"HSE06": -4.45, "DD-PBE0": -4.45, "r²SCAN": -4.79, "PBEsol": -5.06}, "principal_values_in_HSE06_MHz": [-24.4, -11.0, -11.0], "axis_of_b_in_HSE06": "0.76 0.44 0.49", "quadrupole_coupling_eQVzz/h_MHz": {"HSE06": 3.81, "DD-PBE0": 3.81, "r²SCAN": 3.78, "PBEsol": 3.79}, "η_in_HSE06": 0.54}, {"nucleus": "¹⁷O", "count": 1, "place_Å": "0.73 0.42 -1.93", "from_the_nearest_atom_with_the_most_spin_Å": 2.7, "neighbours": "1 Al at 1.84 Å and 3 In at 2.22 to 2.23 Å", "spin_on_each_atom": {"HSE06": 0.034, "DD-PBE0": 0.034, "r²SCAN": 0.038, "PBEsol": 0.047}, "spin_in_its_sphere_in_HSE06": {"s": 0.001, "p": 0.03}, "isotropic_a_MHz": {"HSE06": -10.2, "DD-PBE0": -10.2, "r²SCAN": -11.3, "PBEsol": -6.54}, "core's_part_of_a_in_HSE06_MHz": 4.97, "axial_b_MHz": {"HSE06": -6.2, "DD-PBE0": -6.18, "r²SCAN": -6.95, "PBEsol": -7.86}, "principal_values_in_HSE06_MHz": [-22.6, -4.05, -3.99], "axis_of_b_in_HSE06": "0.71 0.41 -0.58", "quadrupole_coupling_eQVzz/h_MHz": {"HSE06": 0.23, "DD-PBE0": 0.22, "r²SCAN": 0.19, "PBEsol": 0.26}, "η_in_HSE06": 0.46}, {"nucleus": "¹⁷O", "count": 2, "place_Å": "-0.93 -2.39 2.14", "from_the_nearest_atom_with_the_most_spin_Å": 2.81, "neighbours": "2 Ga at 1.89 to 2.17 Å and 2 Zn at 1.96 to 1.99 Å", "spin_on_each_atom": {"HSE06": 0.027, "DD-PBE0": 0.027, "r²SCAN": 0.03, "PBEsol": 0.036}, "spin_in_its_sphere_in_HSE06": {"s": 0.002, "p": 0.024}, "isotropic_a_MHz": {"HSE06": -11.0, "DD-PBE0": -11.0, "r²SCAN": -11.3, "PBEsol": -8.48}, "core's_part_of_a_in_HSE06_MHz": 3.96, "axial_b_MHz": {"HSE06": -5.2, "DD-PBE0": -5.18, "r²SCAN": -5.71, "PBEsol": -6.3}, "principal_values_in_HSE06_MHz": [-21.4, -5.87, -5.66], "axis_of_b_in_HSE06": "0.02 0.87 -0.49", "quadrupole_coupling_eQVzz/h_MHz": {"HSE06": 2.5, "DD-PBE0": 2.51, "r²SCAN": 2.5, "PBEsol": 2.55}, "η_in_HSE06": 1.0}, {"nucleus": "¹¹⁵In", "count": 1, "place_Å": "-0.91 -0.53 -3.10", "from_the_nearest_atom_with_the_most_spin_Å": 3.19, "neighbours": "6 O at 2.15 to 2.23 Å", "spin_on_each_atom": {"HSE06": -0.002, "DD-PBE0": -0.002, "r²SCAN": -0.002, "PBEsol": -0.001}, "spin_in_its_sphere_in_HSE06": {"s": -0.001, "p": -0.002}, "isotropic_a_MHz": {"HSE06": -20.4, "DD-PBE0": -20.0, "r²SCAN": -15.5, "PBEsol": -4.47}, "axial_b_MHz": {"HSE06": -0.4, "DD-PBE0": -0.4, "r²SCAN": -0.44, "PBEsol": -0.09}, "principal_values_in_HSE06_MHz": [-21.2, -20.0, -20.0], "axis_of_b_in_HSE06": "0.24 0.14 0.96", "quadrupole_coupling_eQVzz/h_MHz": {"HSE06": 130, "DD-PBE0": 129, "r²SCAN": 124, "PBEsol": 127}, "η_in_HSE06": 0.24}, {"nucleus": "⁶⁷Zn", "count": 1, "place_Å": "-0.88 -0.50 2.64", "from_the_nearest_atom_with_the_most_spin_Å": 2.55, "neighbours": "4 O at 1.93 to 2.03 Å", "spin_on_each_atom": {"HSE06": 0.015, "DD-PBE0": 0.015, "r²SCAN": 0.018, "PBEsol": 0.027}, "spin_in_its_sphere_in_HSE06": {"s": -0.004, "p": -0.003, "d": 0.015}, "isotropic_a_MHz": {"HSE06": -15.7, "DD-PBE0": -15.7, "r²SCAN": -18.0, "PBEsol": -12.2}, "axial_b_MHz": {"HSE06": 2.05, "DD-PBE0": 2.06, "r²SCAN": 2.55, "PBEsol": 3.2}, "principal_values_in_HSE06_MHz": [-17.8, -17.6, -11.6], "axis_of_b_in_HSE06": "-0.07 -0.04 1.00", "quadrupole_coupling_eQVzz/h_MHz": {"HSE06": 7.29, "DD-PBE0": 7.32, "r²SCAN": 7.18, "PBEsol": 7.18}, "η_in_HSE06": 0.46}], "agreement_between_methods": {"about": "Each is against HSE06. The overlap is 1 − Σ|s − s′|/Σ(|s| + |s′|) over all atoms, and is 1 where their spins are the same. The counts and the mean are over the shells above that have a principal value of 5 MHz or more in HSE06, and the mean is of the changes' sizes, in the principal value whose axis lies nearest to that of HSE06's largest. DD-PBE0 has nearly HSE06's share of exact exchange in this host, so their agreement is little test.", "DD-PBE0": {"overlap_of_the_atoms'_spins": 1.0, "shells_with_the_same_sign_of_a": "8 of 8", "same_strongest_shell": true, "mean_change_in_the_largest_principal_value_percent": 0}, "r²SCAN": {"overlap_of_the_atoms'_spins": 0.97, "shells_with_the_same_sign_of_a": "8 of 8", "same_strongest_shell": false, "mean_change_in_the_largest_principal_value_percent": 11}, "PBEsol": {"overlap_of_the_atoms'_spins": 0.89, "shells_with_the_same_sign_of_a": "8 of 8", "same_strongest_shell": true, "mean_change_in_the_largest_principal_value_percent": 16}}, "host_crystal": {"space_group": "P2/m", "primitive_cell_Å": ["6.6346 0.0248 0.0275", "-1.6479 2.8543 0.0000", "1.6985 0.9806 8.6074"], "supercell_matrix": [[-2, -3, 1], [0, 3, -1], [-1, -3, -1]], "nearest_image_Å": 13.2}, "run_times": ["a rough start in PBEsol or PBEsol+U, an HSE06 relaxation, and the couplings in HSE06 and then in the three other methods, in VASP (168 atoms): 9,623 s on 32 vCPUs (AMD EPYC)."]}